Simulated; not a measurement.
{"formula": "Nb3Cl8", "space_group": "P-3m1", "property": "infrared spectrum", "method": {"name": "r²SCAN+rVV10, from the harmonic vibrations at Γ and the Born charges, with those charges from Berry phases, and with the electronic permittivity in HSE06", "program": "dft", "known_error": "In our tests of r²SCAN on 200 measured infrared and Raman lines of 41 crystals, half of the frequencies were within 1.6% and nine in ten within 7%, soft ones worst, but no intensity was compared with a measurement; none of those tests was on a magnet."}, "notes": ["In our tests HSE06's electronic permittivity was 5% below the measured one in MnO, and 7 to 25% below PBEsol+U's in four oxides.", "By symmetry, the optical modes are 8A1g + 11Eg, seen in Raman spectra alone; 7A2u + 10Eu, seen in infrared spectra alone; and 3A1u + 3A2g, seen in neither.", "Only a few kinds of bond are examined in naming a mode's motion, so it may also stretch others.", "The lines are at their harmonic, transverse frequencies. Stability away from Γ wasn't calculated. Intensities are areas, averaged over directions and for a mole of the formula as it's written. A relative one has the largest as 100, and is null where symmetry forbids the line. Brackets give the direction of the field that is absorbed. Only the main shares of the kinetic energy are given.", "The remaining notes are on the crystal's structure and ground state.", "r²SCAN+rVV10 can choose the wrong magnetic order, or give one to a crystal that really has none."], "caution": "The crystal's structure or ground state is in some doubt; see the notes after the results.", "structure": {"cell": {"a": 6.74, "c": 12.266}, "sites": [["Nb", "6i", 0.4714, 0.5286, 0.2465], ["Cl", "2d", "1/3", "2/3", 0.0971], ["Cl", "2d", "1/3", "2/3", 0.6437], ["Cl", "6i", 0.1643, 0.8357, 0.8636], ["Cl", "6i", 0.168, 0.832, 0.3804]], "relaxed_in": "r²SCAN+rVV10", "starting_structure": "a calculated one from the Materials Project"}, "values": {"infrared_active_lines": 17, "strongest_line_cm-1": 261, "its_intensity_km_per_mol": 1058, "total_intensity_km_per_mol": 1781, "highest_polar_longitudinal_frequency_cm-1": 401, "lines": [{"frequency_cm-1": 25, "symmetry": "Eg", "relative_intensity": null, "raman_active": true, "kinetic_energy": "Nb 51%, Cl 49%"}, {"frequency_cm-1": 53, "symmetry": "A1g", "relative_intensity": null, "raman_active": true, "kinetic_energy": "Nb 52%, Cl 48%"}, {"frequency_cm-1": 105, "symmetry": "Eg", "relative_intensity": null, "raman_active": true, "kinetic_energy": "Cl 91%"}, {"frequency_cm-1": 105, "symmetry": "Eu (⊥ c)", "relative_intensity": 1, "raman_active": false, "kinetic_energy": "Cl 94%"}, {"frequency_cm-1": 115, "symmetry": "A2g", "relative_intensity": null, "raman_active": false, "kinetic_energy": "Nb 56%, Cl 44%"}, {"frequency_cm-1": 118, "symmetry": "A1u", "relative_intensity": null, "raman_active": false, "kinetic_energy": "Nb 58%, Cl 42%"}, {"frequency_cm-1": 122, "symmetry": "Eg", "relative_intensity": null, "raman_active": true, "kinetic_energy": "Cl 84%, Nb 16%"}, {"frequency_cm-1": 132, "symmetry": "Eu (⊥ c)", "relative_intensity": 2, "raman_active": false, "kinetic_energy": "Cl 81%, Nb 19%"}, {"frequency_cm-1": 165, "symmetry": "Eu (⊥ c)", "relative_intensity": 5, "raman_active": false, "kinetic_energy": "Cl 63%, Nb 37%"}, {"frequency_cm-1": 166, "symmetry": "Eg", "relative_intensity": null, "raman_active": true, "kinetic_energy": "Cl 65%, Nb 35%"}, {"frequency_cm-1": 176, "symmetry": "A1g", "relative_intensity": null, "raman_active": true, "kinetic_energy": "Cl 94%"}, {"frequency_cm-1": 182, "symmetry": "A2u (∥ c)", "relative_intensity": 0, "raman_active": false, "kinetic_energy": "Cl 93%"}, {"frequency_cm-1": 188, "symmetry": "A1g", "relative_intensity": null, "raman_active": true, "kinetic_energy": "Cl 100%"}, {"frequency_cm-1": 188, "symmetry": "A2u (∥ c)", "relative_intensity": 0, "raman_active": false, "kinetic_energy": "Cl 100%"}, {"frequency_cm-1": 196, "symmetry": "Eu (⊥ c)", "relative_intensity": 7, "raman_active": false, "kinetic_energy": "Cl 54%, Nb 46%"}, {"frequency_cm-1": 198, "symmetry": "Eg", "relative_intensity": null, "raman_active": true, "kinetic_energy": "Cl 54%, Nb 46%"}, {"frequency_cm-1": 220, "symmetry": "Eu (⊥ c)", "relative_intensity": 2, "raman_active": false, "kinetic_energy": "Cl 91%"}, {"frequency_cm-1": 221, "symmetry": "Eg", "relative_intensity": null, "raman_active": true, "kinetic_energy": "Cl 88%"}, {"frequency_cm-1": 221, "symmetry": "A2u (∥ c)", "relative_intensity": 0, "raman_active": false, "kinetic_energy": "Cl 92%"}, {"frequency_cm-1": 222, "symmetry": "A1g", "relative_intensity": null, "raman_active": true, "kinetic_energy": "Cl 93%"}, {"frequency_cm-1": 227, "symmetry": "A2g", "relative_intensity": null, "raman_active": false, "kinetic_energy": "Cl 99%", "motion": "stretches Nb–Cl"}, {"frequency_cm-1": 229, "symmetry": "A1u", "relative_intensity": null, "raman_active": false, "kinetic_energy": "Cl 99%", "motion": "stretches Nb–Cl"}, {"frequency_cm-1": 246, "symmetry": "Eu (⊥ c)", "relative_intensity": 22, "raman_active": false, "kinetic_energy": "Cl 85%", "motion": "stretches Nb–Cl"}, {"frequency_cm-1": 247, "symmetry": "Eg", "relative_intensity": null, "raman_active": true, "kinetic_energy": "Cl 86%", "motion": "stretches Nb–Cl"}, {"frequency_cm-1": 260, "symmetry": "A2u (∥ c)", "relative_intensity": 0, "raman_active": false, "kinetic_energy": "Cl 75%, Nb 25%"}, {"frequency_cm-1": 260, "symmetry": "A1g", "relative_intensity": null, "raman_active": true, "kinetic_energy": "Cl 74%, Nb 26%"}, {"frequency_cm-1": 260, "symmetry": "Eg", "relative_intensity": null, "raman_active": true, "kinetic_energy": "Cl 72%, Nb 28%", "motion": "stretches Nb–Cl"}, {"frequency_cm-1": 261, "symmetry": "Eu (⊥ c)", "relative_intensity": 100, "raman_active": false, "kinetic_energy": "Cl 69%, Nb 31%", "motion": "stretches Nb–Cl"}, {"frequency_cm-1": 268, "symmetry": "A2g", "relative_intensity": null, "raman_active": false, "kinetic_energy": "Cl 57%, Nb 43%", "motion": "stretches Nb–Cl"}, {"frequency_cm-1": 271, "symmetry": "A1u", "relative_intensity": null, "raman_active": false, "kinetic_energy": "Cl 59%, Nb 41%", "motion": "stretches Nb–Cl"}, {"frequency_cm-1": 277, "symmetry": "Eg", "relative_intensity": null, "raman_active": true, "kinetic_energy": "Cl 91%"}, {"frequency_cm-1": 278, "symmetry": "Eu (⊥ c)", "relative_intensity": 0, "raman_active": false, "kinetic_energy": "Cl 91%"}, {"frequency_cm-1": 294, "symmetry": "A2u (∥ c)", "relative_intensity": 0, "raman_active": false, "kinetic_energy": "Cl 58%, Nb 42%", "motion": "stretches Nb–Cl"}, {"frequency_cm-1": 297, "symmetry": "A1g", "relative_intensity": null, "raman_active": true, "kinetic_energy": "Cl 55%, Nb 45%", "motion": "stretches Nb–Cl"}, {"frequency_cm-1": 307, "symmetry": "Eu (⊥ c)", "relative_intensity": 7, "raman_active": false, "kinetic_energy": "Cl 59%, Nb 41%", "motion": "stretches Nb–Cl"}, {"frequency_cm-1": 307, "symmetry": "Eg", "relative_intensity": null, "raman_active": true, "kinetic_energy": "Cl 59%, Nb 41%", "motion": "stretches Nb–Cl"}, {"frequency_cm-1": 349, "symmetry": "A2u (∥ c)", "relative_intensity": 2, "raman_active": false, "kinetic_energy": "Cl 69%, Nb 31%", "motion": "stretches Nb–Cl"}, {"frequency_cm-1": 351, "symmetry": "A1g", "relative_intensity": null, "raman_active": true, "kinetic_energy": "Cl 72%, Nb 28%", "motion": "stretches Nb–Cl"}, {"frequency_cm-1": 355, "symmetry": "Eg", "relative_intensity": null, "raman_active": true, "kinetic_energy": "Cl 62%, Nb 38%", "motion": "stretches Nb–Cl"}, {"frequency_cm-1": 360, "symmetry": "Eu (⊥ c)", "relative_intensity": 10, "raman_active": false, "kinetic_energy": "Cl 64%, Nb 36%", "motion": "stretches Nb–Cl"}, {"frequency_cm-1": 394, "symmetry": "A2u (∥ c)", "relative_intensity": 9, "raman_active": false, "kinetic_energy": "Cl 63%, Nb 37%", "motion": "stretches Nb–Cl"}, {"frequency_cm-1": 405, "symmetry": "A1g", "relative_intensity": null, "raman_active": true, "kinetic_energy": "Cl 64%, Nb 36%", "motion": "stretches Nb–Cl"}]}, "ground_state": {"method": "r²SCAN+rVV10", "program": "dft", "energy_above_hull_meV_per_atom": 0, "magnetic_order": "antiferromagnetic", "kind_of_order_is_decided_in_this_method": false}, "notes_on_the_results": {"notes": ["The Born charges, as means over directions and each element's atoms, are 2.38 for Nb and −0.89 for Cl. A line's dipole needn't follow from the mean Born charges, since their principal values run from 1.19 to 3.85 for Nb and from −2.99 to −0.01 for Cl.", "The remaining notes are on the crystal's structure and ground state.", "The magnetic order is undecided, since the lowest states are too close to rank with confidence.", "The gap depends on the order: in r²SCAN+rVV10 and on the same k-points, another state, with a net moment of 1.0 μB per formula unit, has a gap that is 0.12 eV narrower.", "In r²SCAN+rVV10, a gap as narrow as this crystal's is often half the real one, or less."]}, "run_times": {"this_property": ["r²SCAN+rVV10 finite-difference Γ-point phonons with their ground state (22 atoms, 108 k-points, spin-polarised): 81 min on 16 vCPUs (Intel Xeon).", "r²SCAN+rVV10 single point with Berry-phase polarisation, 17 runs (22 atoms, 108 k-points, spin-polarised): 26 s to 1.7 min each on 16 vCPUs (Intel Xeon), summing to 19 min.", "HSE06 single point (22 atoms, 36 k-points, spin-polarised): 2.7 min on 16 vCPUs (Intel Xeon).", "HSE06 DFPT permittivity and Born charges with their ground state (22 atoms, 36 k-points, spin-polarised): 67 min on 32 vCPUs (Intel Xeon).", "Together these used 63 vCPU-hours."]}}